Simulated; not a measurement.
{"formula": "ZnZrF6", "space_group": "Fm-3m", "property": "effective masses", "method": {"name": "r²SCAN without spin–orbit coupling or phonons, as the bare bands' conductivity masses, averaged over each edge's carriers at 300 K", "program": "The DFT code and BoltzTraP2 26.3.1"}, "notes": ["The distance to the next band is the least at one k-point, among the states within 0.1 eV of the edge.", "The remaining notes are on the crystal's structure and ground state.", "The gap of a halide in r²SCAN is typically 25 to 35% too narrow, by our tests."], "caution": "Some of these results are doubtful; see the notes after them.", "structure": {"cell": {"a": 8.054}, "sites": [["Zn", "4a", 0, 0, 0], ["Zr", "4b", 0.5, 0.5, 0.5], ["F", "24e", 0.2502, 0, 0]], "relaxed_in": "r²SCAN", "starting_structure": "a calculated one from the Materials Project"}, "values": {"electron_mass_mₑ": 25, "electron_density_of_states_mass_mₑ": 35, "effective_density_of_conduction_states_at_300_K_per_cm3": 5.1e+21, "conduction_bottom_at": "L", "distance_to_the_next_conduction_band_eV": 0.0, "hole_mass_mₑ": 1.6, "hole_density_of_states_mass_mₑ": 14, "effective_density_of_valence_states_at_300_K_per_cm3": 1.3e+21, "valence_top_at": "L", "distance_to_the_next_valence_band_eV": 0.0}, "ground_state": {"method": "r²SCAN", "program": "dft", "energy_above_hull_meV_per_atom": 19, "magnetic_order": "none"}, "notes_on_the_results": {"notes": ["Two bands meet at the valence top."], "on_the_method": {"known_error": "We have no test on bands as narrow as its electrons', whose masses depend strongly on the functional, and whose real carriers often hop as small polarons, while in our tests the holes' masses of nine semiconductors were 13% off HSE06's."}}, "run_times": {"this_property": ["r²SCAN single point with band energies, 4 runs (8 atoms, 4×4×4 k-mesh): from 4 s (bands at 1 k-point) to 10 s (bands at 131 k-points) on 4 vCPUs (AMD EPYC), summing to 25 s.", "r²SCAN single point with band energies, 3 runs (8 atoms, 4×4×4 k-mesh): from 5 s (bands at 252 k-points) to 9 s (bands at 320 k-points) on 16 vCPUs (AMD EPYC), summing to 21 s.", "BoltzTraP2, band interpolation and Boltzmann transport (8 atoms, 6 bands, 438 irreducible k-points): 19 s on 4 vCPUs (Intel Xeon).", "Together these used 8.5 vCPU-minutes."]}}